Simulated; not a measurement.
{"formula": "Sc4MgPd2Zn", "space_group": "R-3m", "property": "optical response and colour of a metal", "method": {"name": "r²SCAN", "program": "dft", "known_error": "In our tests on 21 metals, its reflectance near 633 nm missed the measured one by 4 percentage points in the median, but by 19 to 28 in copper, TiN and AuAl₂, and in an earlier test by 38 in VN."}, "notes": ["The spectrum is that of independent particles, without local fields or spin–orbit coupling. The free electrons' damping isn't calculated, but taken as 0.1 eV. The transitions between bands are smeared by 0.1 eV, and their lifetimes, which would smooth peaks and dips, are left out.", "A reflectance is a flat surface's at normal incidence, and the colour is that of its mirror reflection in daylight. They and ε are means over polarisations. The film is free-standing and has that mean ε, and the sunlight is AM1.5G. The sphere is far smaller than the wavelength, and a value for a range is a mean over photon energy. The dip is the lowest clear local minimum from 390 to 750 nm, and its place is only rough.", "The lowest plasmon is taken as the first energy at which ε₁ rises through zero with an ε₂ under 2, or under 5 if that zero is sharp. The strongest peak of energy loss can lie far higher. Over 8 eV ε₁ often grazes zero, so the plasmon can be many eV wide, and another zero could have counted. Its energy hasn't been tested against measurement."], "structure": {"cell": {"a": 4.746, "c": 23.393}, "sites": [["Sc", "6c", 0, 0, 0.1298], ["Sc", "6c", 0, 0, 0.3803], ["Mg", "3a", 0, 0, 0], ["Pd", "6c", 0, 0, 0.2557], ["Zn", "3b", 0, 0, 0.5]], "relaxed_in": "r²SCAN", "starting_structure": "a calculated one from the Alexandria database"}, "values": {"unscreened_plasma_energy_of_free_electrons_eV": 3.54, "least_unscreened_plasma_energy_over_polarisations_eV": 3.45, "polarisation_of_plasmon_and_onset": "none, as they are those of the mean ε", "lowest_plasmon_eV": 12.5, "interband_onset_eV": null, "reflectance_percent": {"450 nm": 39, "550 nm": 33, "633 nm": 41, "650 nm": 45}, "permittivity_at_633_nm": {"ε1": -1.4, "ε2": 7.0}, "dip_in_reflectance": {"wavelength_nm": 560, "reflectance_percent": 32}, "interband_ε2": {"0.5 eV": 107, "0.75 eV": 39, "1 eV": 16, "1.25 eV": 11, "1.5 eV": 10, "2 eV": 6.7, "3 eV": 9.0, "5 eV": 7.9}, "plasmonic_quality_−ε1/ε2_at_633_nm": 0.2, "colour_CIELAB": {"L*": 65, "a*": 6, "b*": -5, "C*": 8}, "sunlight_absorbed_by_an_opaque_piece_percent": 44, "daylight_through_a_10_nm_film_percent": 48, "width_of_hyperbolic_range_eV": 0.0, "absorption_of_a_small_sphere_in_water_um2_per_um3": {"400 to 700 nm": 23, "700 to 1350 nm": 9.7}, "mean_interband_ε2_from_800_to_2500_nm": 28}, "ground_state": {"method": "r²SCAN", "program": "dft", "energy_above_hull_meV_per_atom": 45, "magnetic_order": "none"}, "notes_on_the_results": {"notes": ["The free electrons' plasma energy is 3.54 eV (3.6 across c and 3.5 along c). The mean ε₁ first rises through zero at 2.05 eV, but with an ε₂ of 6.8 that is too damped to count as a plasmon. The lowest zero that is sharp, or has little loss, is the plasmon at 12.50 eV.", "Up to 8 eV, the mean ε₂ of the transitions between bands has local peaks of 11 at 3.8 eV and 9.7 at 5.2 eV. It is already over 1 at 0.3 eV, the lowest energy that is looked at, so no onset is given. A clear window, in which it stays under 1 just above the plasmon, is looked for only where the plasmon lies under 5 eV.", "At 633 nm, depending on the polarisation, it reflects 40% across c and 44% along c, a contrast of 5 points by the unrounded values.", "Between 0.5 and 5 eV, a small sphere of it in water absorbs with its most prominent peak at 1.93 eV, where its cross-section for each volume is 28 μm² per μm³ and ε is −1.7 + 6.6i for the polarisation that absorbs most. By 5 eV that cross-section has risen further, to 49. The sphere's plasmon needs ε₁ near −3.5 and a small ε₂.", "From 4.39 eV to 4.44 eV, ε₁ is negative for one polarisation and positive for another. But to count as hyperbolic it has to be larger in size than ε₂ in both, and no such range is 0.05 eV wide. Within that stretch it comes nearest at 4.40 eV, where ε is −0.25 + 7.2i across c and 0.07 + 7.3i along c."]}, "run_times": {"this_property": ["r²SCAN single point with independent-particle optics (8 atoms, 500 k-points, 127 bands, k·p interpolation between the k-points): 73 s on 4 vCPUs (AMD EPYC)."]}}